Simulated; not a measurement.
{"material": "amorphous Ge₃₂As₇Se₆₁", "family": "infrared chalcogenide glasses", "design": {"base": "Se", "second": "Ge", "second_percent": 32, "third": "As", "third_percent": 7, "fourth": null, "fourth_percent": 0}, "nominal_atomic_percent": {"As": 7.0, "Ge": 32.0, "Se": 61.0}, "method": "One cell of this glass, which learned potentials quenched from the melt and DFT then relaxed. One cell's values scatter about the glass's. The melts were cooled under a load, which was chosen to bring six trial glasses near their measured densities. So fast a quench leaves more disorder than a real glass has, and the composition may really crystallise or unmix. VASP then calculated the cells in r²SCAN+rVV10 at one k-point, without spin. A cell counts as relaxed if no force is over 0.15 eV/Å. A learned potential proposes how the ions follow a strain or a field, and directions in which it slides are pinned. That can leave one cell's modulus a fifth too high. The moduli are Voigt's averages, an upper bound. Neighbours are counted within 0.4 Å of the sum of their covalent radii but not across four-membered rings, and their means are over the atoms. The mean bond length averages each kind of bond's median. The formation energy is from the elements' crystals and molecules, whose runs had their own cutoff and k-meshes, with no correction. The electrons' responses are plain r²SCAN's. The spectrum is of independent electrons on a finer mesh, with the empty bands raised by HSE06's shift. Tauc's line is fitted where α is 100,000 to 400,000 per cm. The index is at 1550 nm, from that spectrum alone. The index leaves out the defects' absorption, below the Tauc gap or under 0.25 eV in r²SCAN. A nearly gapless cell's index can be a fifth from the others'.", "check_against_measurements": {"summary": "Against measurements on chalcogenide films and glasses, this method's mean error, and its root-mean-square error in a change, were: density 3% low and 4% (32 cases, and 1 with no value); Young's modulus 14% low and 20% (32 cases); index 7% high and 11% (18 cases); dielectric constant κ 4% high and 24% (8 cases, and 2 with no value); Tauc gap 22% low and 29% (27 cases). Over amorphous materials of all sorts, they were 1% high and 2% for 50 bond lengths, and 1% high and 13% for 53 coordination numbers. Between like materials the Tauc gap did no better than predicting no change. There were too few cases to judge dielectric constant κ. No formation energy or thermal conductivity was compared.", "properties": {"density": {"bar": "met", "least_change_taken_as_resolved": "10%"}, "Young's modulus": {"bar": "missed, with an error in a change of 20%, against a bar of 13% and 44% for predicting no change", "least_change_taken_as_resolved": "22%"}, "refractive index": {"bar": "missed, with an error in a change of 11%, against a bar of 3.5% and 22% for predicting no change", "least_change_taken_as_resolved": "13%"}, "mean bond length": {"bar": "missed, with an error in a change of 2.7% among films, against a bar of 2% and 22% for predicting no change", "least_change_taken_as_resolved": "4%"}, "mean coordination number": {"bar": "missed, with an error in a change of 13% (15% among films), against a bar of 10% and 69% for predicting no change", "least_change_taken_as_resolved": "17%"}}, "failed": {"Tauc gap, between like materials": "an error in a change of 29%, against a bar of 9% and 24% for predicting no change"}}, "atoms_in_the_cell": {"As": 8, "Ge": 32, "Se": 61}, "density_g_per_cm3": 4.347, "youngs_modulus_gpa": 17.424, "mean_coordination": 2.673, "mean_bond_length_angstrom": 2.398, "formation_energy_ev_per_atom": -0.168, "static_dielectric_constant": 9.917, "refractive_index": 2.658, "tauc_gap_ev": 1.602, "bulk_modulus_gpa": 13.769, "shear_modulus_gpa": 6.758, "electronic_dielectric_constant": 6.815, "hse06_gap_between_levels_at_gamma_ev": 1.585, "failures": [], "structure_from_the_learned_potential": {"cubic_cell_side_angstrom": 14.31, "positions_angstrom": {"As": [[2.891, 13.219, 2.975], [2.66, 7.683, 8.669], [2.388, 1.994, 6.637], [6.955, 9.528, 3.434], [13.484, 12.749, 9.156], [12.87, 1.823, 1.254], [2.644, 9.606, 10.344], [7.397, 3.217, 6.538]], "Ge": [[11.97, 0.504, 4.456], [0.963, 3.486, 11.151], [10.268, 13.322, 13.432], [2.499, 12.389, 7.78], [13.309, 13.49, 6.808], [12.183, 6.44, 5.712], [0.942, 7.537, 3.857], [10.946, 6.265, 13.182], [5.776, 7.764, 0.759], [6.474, 8.536, 5.67], [4.331, 2.831, 4.359], [4.475, 13.483, 1.015], [6.384, 5.556, 3.932], [1.296, 5.803, 0.674], [10.043, 5.708, 8.936], [13.406, 9.225, 10.175], [7.269, 5.444, 12.836], [12.054, 7.345, 1.769], [5.709, 7.982, 10.443], [5.505, 10.797, 0.454], [5.409, 13.727, 5.621], [10.015, 8.553, 5.044], [12.653, 10.17, 13.392], [8.293, 0.313, 7.93], [0.922, 6.25, 9.67], [10.679, 0.785, 1.395], [0.174, 10.946, 4.229], [2.682, 1.87, 13.744], [6.475, 9.943, 9.076], [13.595, 0.735, 13.462], [8.45, 12.003, 10.269], [7.933, 3.281, 10.005]], "Se": [[4.058, 12.063, 13.424], [4.998, 6.716, 5.441], [12.049, 8.791, 6.175], [9.473, 2.036, 6.825], [13.916, 8.695, 2.192], [10.011, 1.51, 3.557], [9.167, 10.344, 3.809], [11.502, 12.704, 5.443], [4.351, 11.938, 4.49], [7.463, 7.252, 2.505], [3.069, 2.507, 11.506], [7.55, 4.961, 8.306], [3.985, 0.176, 7.421], [2.57, 6.239, 2.805], [13.3, 2.253, 11.634], [8.332, 4.479, 4.711], [8.842, 10.055, 8.968], [4.073, 3.736, 6.558], [6.015, 1.158, 4.145], [8.491, 7.735, 6.643], [10.648, 6.599, 3.653], [0.826, 4.013, 8.829], [10.211, 3.606, 10.36], [7.133, 9.302, 13.901], [5.152, 5.845, 13.909], [2.15, 1.984, 4.245], [14.112, 10.564, 8.336], [1.447, 14.133, 13.76], [0.949, 5.715, 11.99], [4.471, 6.287, 9.351], [6.648, 1.384, 9.252], [0.745, 9.196, 11.877], [1.294, 13.807, 9.418], [14.23, 5.658, 4.944], [1.643, 9.192, 5.317], [6.62, 12.555, 1.575], [12.498, 5.314, 0.72], [1.626, 3.34, 0.962], [6.06, 12.033, 10.122], [11.443, 9.856, 11.284], [5.118, 4.144, 2.539], [4.16, 8.829, 12.02], [11.272, 4.7, 6.958], [12.453, 13.136, 12.473], [1.644, 11.41, 2.179], [12.971, 1.519, 6.382], [9.462, 1.228, 13.692], [6.541, 3.419, 11.898], [10.569, 12.705, 1.38], [9.024, 5.169, 0.056], [7.806, 7.121, 11.232], [13.084, 7.12, 9.141], [8.782, 11.709, 12.603], [13.696, 0.222, 2.818], [1.081, 12.945, 5.733], [5.218, 9.973, 7.055], [4.114, 9.167, 1.641], [4.847, 1.402, 0.278], [7.46, 12.895, 6.512], [10.754, 8.582, 0.234], [9.866, 13.714, 9.45]]}}, "structure_relaxed_by_dft": {"cubic_cell_side_angstrom": 14.353, "positions_angstrom": {"As": [[2.878, 13.296, 2.94], [2.902, 7.769, 8.494], [2.424, 2.038, 6.744], [6.974, 9.485, 3.446], [13.522, 12.785, 9.15], [13.023, 1.843, 1.271], [3.224, 9.74, 10.014], [7.437, 3.205, 6.561]], "Ge": [[12.031, 0.511, 4.441], [1.092, 3.803, 11.288], [10.284, 13.52, 13.396], [2.472, 12.398, 7.819], [13.347, 13.488, 6.791], [12.207, 6.467, 5.783], [0.877, 7.552, 3.811], [11.082, 5.961, 13.348], [5.845, 7.701, 0.686], [6.478, 8.544, 5.707], [4.34, 2.853, 4.394], [4.437, 13.433, 0.965], [6.438, 5.556, 3.907], [1.1, 5.53, 0.648], [10.12, 5.643, 9.023], [13.428, 9.403, 10.343], [7.418, 5.299, 12.91], [12.074, 7.368, 1.781], [5.733, 7.925, 10.726], [5.488, 10.724, 0.415], [5.391, 13.756, 5.632], [10.03, 8.624, 5.138], [12.504, 10.506, 13.252], [8.278, 0.225, 7.897], [1.131, 6.517, 9.695], [10.777, 0.893, 1.371], [0.181, 10.948, 4.239], [2.694, 1.804, 13.771], [5.954, 9.989, 9.327], [13.644, 0.864, 13.45], [8.302, 11.987, 10.301], [7.994, 3.196, 10.019]], "Se": [[3.925, 11.93, 13.503], [4.995, 6.725, 5.335], [12.031, 8.797, 6.375], [9.483, 1.958, 6.815], [13.932, 8.742, 2.152], [10.111, 1.591, 3.555], [9.174, 10.353, 3.804], [11.517, 12.751, 5.428], [4.318, 12.001, 4.463], [7.559, 7.238, 2.45], [3.094, 2.614, 11.59], [7.639, 4.925, 8.365], [3.992, 0.169, 7.453], [2.396, 6.135, 2.72], [13.41, 2.814, 12.057], [8.38, 4.498, 4.745], [8.48, 9.973, 9.135], [4.082, 3.799, 6.583], [6.029, 1.171, 4.195], [8.476, 7.748, 6.685], [10.686, 6.688, 3.75], [0.925, 4.231, 8.953], [10.283, 3.45, 10.313], [7.152, 9.286, 13.865], [5.253, 5.762, 13.895], [2.133, 2.009, 4.353], [14.229, 10.612, 8.402], [1.398, 14.157, 13.613], [1.315, 6.044, 12.056], [4.691, 6.361, 9.209], [6.659, 1.363, 9.198], [0.303, 9.634, 12.323], [1.259, 13.902, 9.392], [14.224, 5.688, 4.934], [1.71, 9.184, 5.242], [6.576, 12.504, 1.537], [12.557, 5.188, 1.057], [1.909, 3.209, 1.152], [5.933, 12.224, 10.224], [11.346, 10.164, 11.067], [5.147, 4.13, 2.541], [3.856, 8.712, 12.021], [11.384, 4.696, 7.03], [12.407, 13.509, 12.266], [1.661, 11.434, 2.179], [13.058, 1.482, 6.384], [9.484, 1.389, 13.773], [6.659, 3.277, 11.945], [10.706, 12.858, 1.277], [9.07, 4.946, 0.187], [7.993, 6.962, 11.352], [13.24, 7.243, 9.343], [8.817, 11.846, 12.645], [13.744, 0.145, 2.792], [1.085, 12.939, 5.71], [5.162, 9.993, 6.989], [4.173, 9.059, 1.635], [4.893, 1.242, 0.112], [7.375, 12.832, 6.547], [10.816, 8.324, 0.083], [9.817, 13.609, 9.4]]}}, "run_times": ["melt and quench on a learned NEP in LAMMPS, and an anneal on PET-MAD-S 1.6, 6 runs (96 to 101 atoms): 981 to 1,167 s each on 4 vCPUs (AMD EPYC).", "r²SCAN+rVV10 relaxation in VASP, 6 runs (96 to 101 atoms): 564 to 1,527 s each on 16 vCPUs (AMD EPYC, Intel Xeon).", "r²SCAN response to a field in VASP, 4 runs (96 to 101 atoms): 1,035 to 2,785 s each on 16 vCPUs (AMD EPYC, Intel Xeon).", "r²SCAN+rVV10 force constants in VASP, 4 runs (96 to 101 atoms): 397 to 857 s each on 16 vCPUs (Intel Xeon).", "r²SCAN+rVV10 elastic constants in VASP, 6 runs (96 to 101 atoms): 671 to 1,876 s each on 16 vCPUs (AMD EPYC, Intel Xeon).", "HSE06 levels in VASP, 4 runs (96 to 101 atoms): 139 to 244 s each on 16 vCPUs (AMD EPYC, Intel Xeon).", "r²SCAN optical spectrum in VASP, 4 runs (96 to 101 atoms): 354 to 912 s each on 16 vCPUs (AMD EPYC, Intel Xeon)."]}